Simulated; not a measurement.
{"formula": "C18H10Cl2O2S2", "space_group": "P-1", "property": "electric field gradients and quadrupole couplings", "method": {"name": "r²SCAN+rVV10", "program": "dft", "known_error": "In our tests on 74 crystals, 83 quadrupole couplings of various elements lay typically 10% from the measured ones, and within 25% four times in five, though small ones can be far off."}, "notes": ["The gradients are for atoms at rest. Vzz is the tensor's principal value of largest size. A coupling is the size of eQVzz/h, for the isotope's tabulated quadrupole moment Q (Stone, IAEA, INDC(NDS)-0833, 2021). A site's number counts its element's sites in the structure's order.", "Our tests had no ²H. Where water or a CH₃, NH₃ or NH₄ group turns, a measured coupling is an average, and can be far smaller."], "caution": "Some of these results are doubtful; see the notes after them.", "values": {"sites": {"C1": {"Vzz_1e21_V_per_m2": 3.73, "asymmetry": 0.09}, "C2": {"Vzz_1e21_V_per_m2": 1.13, "asymmetry": 0.1}, "C3": {"Vzz_1e21_V_per_m2": 1.8, "asymmetry": 0.32}, "C4": {"Vzz_1e21_V_per_m2": -2.68, "asymmetry": 0.67}, "C5": {"Vzz_1e21_V_per_m2": 1.47, "asymmetry": 0.2}, "C6": {"Vzz_1e21_V_per_m2": 1.96, "asymmetry": 0.32}, "C7": {"Vzz_1e21_V_per_m2": -3.81, "asymmetry": 0.51}, "C8": {"Vzz_1e21_V_per_m2": 3.72, "asymmetry": 0.24}, "C9": {"Vzz_1e21_V_per_m2": -2.19, "asymmetry": 0.3}, "H1": {"Vzz_1e21_V_per_m2": 2.83, "asymmetry": 0.04, "isotope": "2H", "quadrupole_coupling_size_MHz": 0.196, "highest_NQR_line_MHz": 0.149}, "H2": {"Vzz_1e21_V_per_m2": 2.73, "asymmetry": 0.02, "isotope": "2H", "quadrupole_coupling_size_MHz": 0.189, "highest_NQR_line_MHz": 0.143}, "H3": {"Vzz_1e21_V_per_m2": 2.87, "asymmetry": 0.08, "isotope": "2H", "quadrupole_coupling_size_MHz": 0.199, "highest_NQR_line_MHz": 0.153}, "H4": {"Vzz_1e21_V_per_m2": 2.86, "asymmetry": 0.09, "isotope": "2H", "quadrupole_coupling_size_MHz": 0.197, "highest_NQR_line_MHz": 0.152}, "H5": {"Vzz_1e21_V_per_m2": 2.79, "asymmetry": 0.04, "isotope": "2H", "quadrupole_coupling_size_MHz": 0.193, "highest_NQR_line_MHz": 0.147}, "O": {"Vzz_1e21_V_per_m2": -16.2, "asymmetry": 0.15, "isotope": "17O", "quadrupole_coupling_size_MHz": 10.0, "highest_NQR_line_MHz": 2.99}, "S": {"Vzz_1e21_V_per_m2": -18.6, "asymmetry": 0.97, "isotope": "33S", "quadrupole_coupling_size_MHz": 31.2, "highest_NQR_line_MHz": 17.8}, "Cl": {"Vzz_1e21_V_per_m2": 34.2, "asymmetry": 0.14, "Vzz_axis": "towards a neighbouring C", "isotope": "35Cl", "quadrupole_coupling_size_MHz": 67.6, "highest_NQR_line_MHz": 33.9}}}, "structure": {"cell": {"a": 3.798, "b": 8.729, "c": 11.168, "alpha": 95.39, "beta": 91.88, "gamma": 90.37}, "sites": [["C", "2i", 0.0189, 0.1292, 0.2558], ["C", "2i", 0.0512, 0.9855, 0.3176], ["C", "2i", 0.0766, 0.5948, 0.8589], ["C", "2i", 0.0906, 0.4072, 0.2533], ["C", "2i", 0.1403, 0.2724, 0.3105], ["C", "2i", 0.1407, 0.8737, 0.8586], ["C", "2i", 0.1843, 0.7378, 0.9131], ["C", "2i", 0.3315, 0.3024, 0.4258], ["C", "2i", 0.411, 0.4699, 0.4495], ["H", "2i", 0.0632, 0.1124, 0.7384], ["H", "2i", 0.0845, 0.0026, 0.5973], ["H", "2i", 0.1223, 0.4909, 0.9026], ["H", "2i", 0.2353, 0.9815, 0.9046], ["H", "2i", 0.3247, 0.9605, 0.341], ["O", "2i", 0.4273, 0.2102, 0.4962], ["S", "2i", 0.2575, 0.576, 0.3352], ["Cl", "2i", 0.3783, 0.7472, 0.0567]], "relaxed_in": "r²SCAN+rVV10", "starting_structure": "a measured one from the Crystallography Open Database"}, "ground_state": {"method": "r²SCAN+rVV10", "program": "dft", "energy_above_hull_meV_per_atom": 218, "magnetic_order": "none"}, "notes_on_the_results": {"notes": ["By Löwdin's projections, Cl's p orbital along the axis of Vzz holds 1.28 electrons, and the two across it 1.93 each on average. These counts move charge from anions to cations, so they compare only between sites with like neighbours, and to about 0.03 electron. In our tests such counts followed large changes of a gradient, but not always those of about 10%.", "Where the asymmetry is near 1, Vzz's sign and axis say little.", "The remaining notes are on the crystal's structure and ground state.", "In our tests on crystals of molecules, so narrow a gap in r²SCAN+rVV10 was typically 25 to 40% narrower than HSE06's, which may itself be too narrow."]}, "run_times": {"this_property": ["r²SCAN+rVV10 single point with electric field gradients (34 atoms, 120 k-points): 10 s on 16 vCPUs (AMD EPYC).", "r²SCAN+rVV10 single point (34 atoms, 120 k-points): 25 s on 16 vCPUs (AMD EPYC).", "Together these used 9.3 vCPU-minutes."]}}